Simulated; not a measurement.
{"formula": "Ag2AlSn", "space_group": "P4/mmm", "property": "optical response and colour of a metal", "method": {"name": "r²SCAN", "program": "dft", "known_error": "In our tests on 21 metals, its reflectance near 633 nm missed the measured one by 4 percentage points in the median, but by 19 to 28 in copper, TiN and AuAl₂, and in an earlier test by 38 in VN."}, "notes": ["The spectrum is that of independent particles, without local fields or spin–orbit coupling. The free electrons' damping isn't calculated, but taken as 0.1 eV. The transitions between bands are smeared by 0.1 eV, and their lifetimes, which would smooth peaks and dips, are left out.", "A reflectance is a flat surface's at normal incidence, and the colour is that of its mirror reflection in daylight. They and ε are means over polarisations. The film is free-standing and has that mean ε, and the sunlight is AM1.5G. The sphere is far smaller than the wavelength, and a value for a range is a mean over photon energy.", "r²SCAN puts the filled d bands of Ag too high, so any transitions from them begin too low, in a true metal by some tenths of an eV.", "The lowest plasmon is taken as the first energy at which ε₁ rises through zero with an ε₂ under 2, or under 5 if that zero is sharp. The strongest peak of energy loss can lie far higher. Over 8 eV ε₁ often grazes zero, so the plasmon can be many eV wide, and another zero could have counted. Its energy hasn't been tested against measurement.", "The remaining notes are on the crystal's structure and ground state.", "r²SCAN puts grey tin, the reference for Sn, about 0.1 eV per atom too far below white tin, the metal (against the real difference in Mehl et al., arXiv:2010.07168). So a metal's formation energy can be about 0.1 eV too high for each Sn atom, as our fit to measured intermetallics also finds, with a wide scatter. That changes its energy above the hull only where elemental Sn is a competing phase."], "structure": {"cell": {"a": 3.002, "c": 8.542}, "sites": [["Ag", "2g", 0, 0, 0.208], ["Al", "1c", 0.5, 0.5, 0], ["Sn", "1d", 0.5, 0.5, 0.5]], "relaxed_in": "r²SCAN", "starting_structure": "a calculated one from the Alexandria database"}, "values": {"unscreened_plasma_energy_of_free_electrons_eV": 7.29, "least_unscreened_plasma_energy_over_polarisations_eV": 5.8, "polarisation_of_plasmon_and_onset": "across c", "lowest_plasmon_eV": 12.64, "interband_onset_eV": null, "reflectance_percent": {"450 nm": 79, "550 nm": 75, "633 nm": 76, "650 nm": 76}, "permittivity_at_633_nm": {"ε1": -25, "ε2": 26}, "interband_ε2": {"0.5 eV": 33, "0.75 eV": 38, "1 eV": 50, "1.25 eV": 48, "1.5 eV": 44, "2 eV": 25, "3 eV": 9.6, "5 eV": 3.1}, "plasmonic_quality_−ε1/ε2_at_633_nm": 0.93, "colour_CIELAB": {"L*": 90, "a*": 1, "b*": -2, "C*": 2}, "sunlight_absorbed_by_an_opaque_piece_percent": 23, "daylight_through_a_10_nm_film_percent": 15, "width_of_hyperbolic_range_eV": 0.0, "absorption_of_a_small_sphere_in_water_um2_per_um3": {"400 to 700 nm": 8.0, "700 to 1350 nm": 2.5}, "mean_interband_ε2_from_800_to_2500_nm": 43}, "ground_state": {"method": "r²SCAN", "program": "dft", "energy_above_hull_meV_per_atom": 128, "magnetic_order": "none"}, "notes_on_the_results": {"notes": ["The free electrons' plasma energy is 7.29 eV (7.9 across c and 5.8 along c). The plasmon is given for light polarised across c, where the crystal conducts best. With the transitions between bands, the lowest plasmon lies at 12.64 eV, where that polarisation's ε₁ rises through zero and ε₂, with the free electrons' part, is 1.1.", "Up to 8 eV, the mean ε₂ of the transitions between bands has a local peak of 51 at 1.1 eV. For light polarised across c, the ε₂ of the transitions between bands is already over 1 at 0.3 eV, the lowest energy that is looked at, so no onset is given. A clear window, in which it stays under 1 just above the plasmon, is looked for only where the plasmon lies under 5 eV.", "At 633 nm, by axis, ε is −33 + 27i across c and −8.4 + 25i along c. Depending on the polarisation, it reflects 81% across c and 64% along c, a contrast of 17 points.", "The absorption of a small sphere of it in water has no strong, clear peak between 0.5 and 5 eV, but rises to 173 μm² per μm³ by 5 eV. The sphere's plasmon needs ε₁ near −3.5 and a small ε₂.", "From 0.81 eV to 1.23 eV, ε₁ is negative for one polarisation and positive for another. But to count as hyperbolic it has to be larger in size than ε₂ in both, and no such range is 0.05 eV wide. Within that stretch it comes nearest at 0.96 eV, where ε is −51 + 61i across c and 20 + 42i along c."]}, "run_times": {"this_property": ["r²SCAN single point with independent-particle optics (4 atoms, 768 k-points, 192-point k-mesh for the optics, 52 bands, k·p interpolation between the k-points): 42 s on 4 vCPUs (Intel Xeon)."]}}